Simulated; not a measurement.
{"formula": "Co2Zn2Ga", "space_group": "P4/mbm", "property": "magnetocrystalline anisotropy and orbital moments", "method": {"name": "r²SCAN with spin–orbit coupling, in the projected form, by second variation, summed by tetrahedra, without the spins' canting", "program": "dft", "known_error": "On 20 ferromagnetic metals in our tests, given their measured structures and orders, it had the measured easy direction for 16 and the anisotropy constant within a factor of two for 10, but another order can reverse its sign. r²SCAN has no unique form for spins that can tilt. On 60 random magnets with small cells, in the DFT code but with smearing, older PAW data and coarser k-meshes, the spin–orbit part in its multicollinear form, which we trust less, differed from the projected form's by a median of 21%, and had the other sign for 6."}, "notes": ["The anisotropy is for 0 K, and includes the dipolar energy. We haven't tested the orbital moments against measurements.", "The remaining notes are on the crystal's structure and ground state.", "r²SCAN puts the magnetic metals Cr, Fe and Co too low in energy beside many of their compounds, so one that has been made can seem unstable, most of all where that element is among its competing phases.", "r²SCAN can give a metal moments that are too large, or that the real one lacks, and can choose the wrong order."], "caution": "Some of these results are doubtful; see the notes after them.", "structure": {"cell": {"a": 5.911, "c": 3.795}, "sites": [["Co", "4g", 0.1338, 0.6338, 0], ["Zn", "4h", 0.3376, 0.8376, 0.5], ["Ga", "2a", 0, 0, 0]], "relaxed_in": "r²SCAN", "starting_structure": "a calculated one from the Alexandria database"}, "values": {"anisotropy_constant_MJ_per_m3": -0.069, "anisotropy_energy_meV_per_magnetic_atom": -0.014, "easy_plane_at_right_angles_to": "c", "direction_is_clear_of_the_k_point_error": true, "orbital_moments_μB": {"spins along c": {"Co": 0.055}, "spins along a": {"Co": 0.061}}}, "ground_state": {"method": "r²SCAN", "program": "dft", "energy_above_hull_meV_per_atom": 112, "magnetic_order": "antiferromagnetic"}, "notes_on_the_results": {"notes": ["In the calculated order, spins are parallel out to 2.24 Å, and opposed in all of the Co–Co pairs at 3.26 Å and in all at 3.79 Å. The real crystal's pattern can be another.", "Spin–orbit coupling is added to the collinear state by second variation. In r²SCAN the spin moments within atomic spheres are Co ±1.36 μB.", "The spins lie in the plane at right angles to c. Along c they cost 0.0143 meV per magnetic atom more, so K = −0.069 MJ/m³, to within about 0.001 from the k-points and how they are summed.", "In meV per magnetic atom, the energy along a less that along c is made of −0.0108 from spin–orbit coupling in second variation with smearing, +0.0006 from removing the smearing and −0.0041 from the dipolar fields between the atoms (without a sample's shape). Half the change in each element's spin–orbit energy is Co −0.0219, Zn −0.0163, Ga +0.0290. That splits what two elements cause together equally between them, and would add up to the first part if second order were exact.", "Orbital moments are means over a site's atoms, projected on orthogonalised (Löwdin) atomic orbitals, in second variation, and positive where parallel to the atom's spin.", "The elements' parts nearly cancel, so second variation may be far off a self-consistent result.", "The dipolar part is summed over the spin density of the run without spin–orbit coupling. It leaves out each atom's field on itself, taking an atom to be all the points that lie nearest to it. With touching spheres as the atoms, it would be −0.0055 meV per magnetic atom, in place of −0.0041.", "In its projected form, r²SCAN sees the spin density only along the direction that is being tested, so a tilt of the spins away from that direction has no exchange field. Symmetry lets the spins cant when they lie along some of these directions. The projected form leaves out the energy of that canting, which can exceed the whole anisotropy, and reverse its sign.", "The finest k-mesh has 1,960 points. The directions' energies are summed on it by tetrahedra, which have no smearing but converge more slowly with the k-mesh. The density, the spin and orbital moments and the elements' shares have a Gaussian smearing of 0.1 eV. The PAW data and the cutoff, of 561 eV, are the defaults of the DFT code."]}, "run_times": {"this_property": ["r²SCAN single point (20 atoms, 245 k-points, spin-polarised): 17 s on 8 vCPUs (Intel Xeon).", "NumPy and SciPy, dipolar sum over the spin density: 6 s on 8 vCPUs (Intel Xeon).", "r²SCAN single point with force-theorem magnetic anisotropy, continued from the converged state (20 atoms, 245 k-points, 1,960-point k-mesh for the non-self-consistent bands, spin-polarised): 6.5 min on 8 vCPUs (Intel Xeon).", "Together these used 55 vCPU-minutes."]}}